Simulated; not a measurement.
{"formula": "TiAgAu2", "space_group": "P4/mmm", "property": "orbital make-up of the electronic states", "method": {"name": "r²SCAN, with Löwdin's projections of the states", "program": "our DFT code", "known_error": "In our tests on 61 crystals, our DFT code and VASP agreed within 0.05 eV on a centre and 1 point on a share nine times in ten, but another choice of orbitals often changes a share by 10 to 60% of itself, and typically moves a centre by 0.1 eV, or by 0.3 for an early metal's d and 0.7 for a metal's p."}, "notes": ["Our DFT code projects the states on free atoms' orbitals, made orthogonal by Löwdin's method, and our own script averages over energy, so counts and shares are approximate.", "A shell's centre is the mean energy of the middle 80% of its filled states, over all its element's atoms, and its marks are the means around their 10% and 90% points. Its count includes its share of the bonds, so a formally empty shell has one too.", "Energies are from the Fermi level, and states are counted down to −12 eV, or −17 for Ti 3d. A shell may have gaps between its marks, so its centre is a mean and needn't be a level. Weight in a distant band can pull a mark far out, and the centre too.", "Densities of states are of both spins, and are converged to about 5%, except beside narrow peaks and in dips. Those at the Fermi level are averaged over about 0.1 eV, so beside a steep edge they take in its tail.", "The rest of the states lies in shells that aren't named, such as most elements' outer s, or in no orbital, as between the atoms. Most metals' empty p shells aren't projected on, so their neighbours' counts and shares take in part of that weight.", "These states are calculated without spin–orbit coupling, which would split Au 5d.", "The remaining notes are on the crystal's structure and ground state.", "r²SCAN can give a metal moments that are too large, or that the real one lacks, and can choose the wrong order."], "caution": "The crystal's structure or ground state is in some doubt; see the notes after the results.", "values": {"filled_shells": {"Ti 3d": {"electrons_per_atom": 2.9, "centre_eV": -2.01, "lower_mark_eV": -5.7, "upper_mark_eV": -0.3}, "Ag 4d": {"electrons_per_atom": 9.9, "centre_eV": -4.56, "lower_mark_eV": -6.3, "upper_mark_eV": -3.3}, "Au 5d": {"electrons_per_atom": 9.7, "centre_eV": -4.94, "lower_mark_eV": -6.3, "upper_mark_eV": -3.2}}, "states_at_the_fermi_level_per_eV_per_atom": 0.53, "mean_states_per_eV_per_atom_in_ranges_from_the_fermi_level": {"−1.5 to 0 eV": 0.54, "−0.3 to 0 eV": 0.51, "0 to 0.3 eV": 0.53, "0 to 1.5 eV": 0.67}, "shares_at_the_fermi_level_percent": {"Ti 3d": 57, "Au 5d": 10, "Ag 4d": 2, "the rest": 31}, "states_at_the_fermi_level_per_eV_per_atom_of_its_element": {"Ti 3d": 1.22, "Ag 4d": 0.039, "Au 5d": 0.11}}, "structure": {"cell": {"a": 2.993, "c": 7.688}, "sites": [["Ti", "1a", 0, 0, 0], ["Ag", "1b", 0, 0, 0.5], ["Au", "2h", 0.5, 0.5, 0.238]], "relaxed_in": "r²SCAN", "starting_structure": "a calculated one from the Alexandria database"}, "ground_state": {"method": "r²SCAN", "program": "our DFT code", "energy_above_hull_meV_per_atom": 68, "magnetic_order": "ferromagnetic", "kind_of_order_is_decided_in_this_method": false}, "notes_on_the_results": {"notes": ["Within 1.5 eV of the Fermi level the density of states, per eV and atom and averaged over about 0.1 eV, is highest (0.90) at +0.95 eV. Within 1.5 eV of the Fermi level it is lowest (0.44) at the lower end of that range.", "The remaining notes are on the crystal's structure and ground state.", "The magnetic order is undecided, since the lowest states are too close to rank with confidence."]}, "run_times": {"this_property": ["Our DFT code, r²SCAN single point with density of states (4 atoms, 720 k-points, 4,356-point k-mesh for the density of states, spin-polarised): 39 s on 4 vCPUs (Intel Xeon)."]}}